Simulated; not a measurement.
{"formula": "Cs3AsSe4", "space_group": "Pnma", "property": "surface energy and band edges", "of": {"face": "(0 0 1)", "termination": "Se, with 2 Cs at 0.57 Å beneath it as cut"}, "method": {"name": "r²SCAN+rVV10 on a slab, with HSE06 for the band edges that are marked so", "program": "dft", "known_error": "In our tests on ten faces, ionisation energies were on average 0.4 eV off in HSE06 and 0.8 in r²SCAN, and up to 1.1 and 1.7 too low (MgO), and seven faces' affinities 0.3 and 0.4 eV off on average, and up to 0.9 and 1.2; the surface energy is untested."}, "notes": ["The cut isn't flat, but goes round some atoms.", "The slab is bare and stoichiometric. A learned potential (PET-OMat) chose its cut and starting positions, from which r²SCAN+rVV10 relaxed it, with its middle held. A reconstruction may have been missed.", "The remaining notes are on the crystal's structure and ground state.", "The gap in r²SCAN+rVV10 is typically 20 to 30% too narrow, by our tests."], "values": {"surface_energy_J_per_m2": 0.27, "ionisation_energy_eV": 4.27, "electron_affinity_eV": 2.48, "ionisation_energy_hse06_eV": 4.64, "electron_affinity_hse06_eV": 2.18, "gap_at_face_eV": 1.79, "tensile_surface_stress_averaged_over_directions_N_per_m": 0.2, "outer_atoms_move_out_from_slab_middle_A": {"Se": 0.09}}, "structure": {"cell": {"a": 9.973, "b": 11.903, "c": 10.132}, "sites": [["Cs", "4c", 0.1548, 0.25, 0.0959], ["Cs", "8d", 0.0389, 0.5391, 0.3018], ["As", "4c", 0.2277, 0.25, 0.5263], ["Se", "4c", 0.0143, 0.25, 0.4308], ["Se", "4c", 0.2088, 0.25, 0.7544], ["Se", "8d", 0.1606, 0.5878, 0.962]], "relaxed_in": "r²SCAN+rVV10", "starting_structure": "a calculated one from the Materials Project", "slab": {"atoms": 96, "thickness_A": 30.4, "surface_cell": {"a": 9.97, "b": 11.9, "gamma": 90.0}}}, "ground_state": {"method": "r²SCAN+rVV10", "program": "dft", "energy_above_hull_meV_per_atom": 0, "magnetic_order": "none"}, "notes_on_the_results": {"notes": ["The cut breaks 13.5 Cs–Se (3.50 to 3.70 Å) bonds per nm², besides 2.5 Cs–Se (4.57 Å) contacts, for the two new faces together.", "Another cut of this face gives 0.36 J/m²."]}, "run_times": {"this_property": ["The learned potential PET-OMat, first guess at the structure, which DFT may not use (32 atoms): 14 s on 4 vCPUs (AMD EPYC).", "The learned potential PET-OMat, screening and relaxations of candidate slabs, 3 runs (at most 128 atoms): from 77 s (1 face) to 10 min (13 faces) on 16 vCPUs (AMD EPYC), summing to 14 min.", "r²SCAN+rVV10 relaxation in a fixed cell, 10 runs (4 k-points, cell with vacuum): from 54 s (64 atoms, 7 steps) to 4.8 min (96 atoms, 6 steps) on 16 vCPUs, summing to 23 min.", "r²SCAN+rVV10 single point, 18 runs: from 18 s (32 atoms, 18 k-points) to 4.4 min (96 atoms, 6 k-points, cell with vacuum) on 16 vCPUs, summing to 24 min.", "r²SCAN+rVV10 single point with band energies, 5 runs (6 k-points, bands at 12 k-points, cell with vacuum): from 53 s (64 atoms) to 7.7 min (96 atoms) on 16 vCPUs, summing to 25 min.", "r²SCAN+rVV10 single point with band energies (32 atoms, 8 k-points, bands at 1 k-point): 85 s on 4 vCPUs (Intel Xeon).", "HSE06 single point with band energies (32 atoms, 4 k-points, bands at 1 k-point): 27 s on 32 vCPUs (Intel Xeon).", "HSE06 single point, 5 runs (cell with vacuum): from 1.7 min (32 atoms, 4 k-points) to 10 min (64 atoms, 4 k-points) on 16 vCPUs (Intel Xeon), summing to 33 min.", "Together these used 32 vCPU-hours.", "These runs were for 5 cuts of its faces together."]}}